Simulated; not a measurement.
{"material": "amorphous Al₄₇Si₃₃Hf₂₀ oxide", "family": "amorphous high-κ oxides", "design": {"base": "Al", "second": "Hf", "second_percent": 20, "third": "Si", "third_percent": 33, "fourth": null, "fourth_percent": 0, "nitrogen": 0}, "nominal_atomic_percent": {"Al": 17.0, "Hf": 7.23, "O": 63.83, "Si": 11.93}, "method": "One cell of this glass, which learned potentials quenched from the melt and DFT then relaxed. One cell's values scatter about the glass's. Springs kept the hot anions from pairing. So fast a quench leaves more disorder than a real glass has, and the composition may really crystallise or unmix. VASP then calculated the cells in r²SCAN+rVV10 at one k-point, without spin. A cell counts as relaxed if no force is over 0.15 eV/Å. A learned potential proposes how the ions follow a strain or a field, and directions in which it slides are pinned. That can leave one cell's modulus a fifth too high. The moduli are Voigt's averages, an upper bound. Neighbours are counted within 1.32 times the cation's usual distance to its three nearest anions, and their means are over the cations. The mean bond length averages each kind of bond's median. The formation energy is from the elements' crystals and molecules, whose runs had their own cutoff and k-meshes, with no correction. The electrons' responses are plain r²SCAN's. The spectrum is of independent electrons on a finer mesh, with the empty bands raised by HSE06's shift. Tauc's line is fitted where α is 30,000 to 200,000 per cm, and no gap is given where it ends well below the cells' lowest transitions. The index is at 633 nm, from ε∞ in a finite field, with that spectrum's dispersion.", "check_against_measurements": {"summary": "Against measurements on dense films and bulk glasses of oxides and oxynitrides, this method's mean error, and its root-mean-square error in a change, were: density 1% low and 5% (45 cases); Young's modulus 18% low and 21% (29 cases); index 1% high and 3% (34 cases); dielectric constant κ 3% low and 37% (76 cases); Tauc gap 13% low and 23% (31 cases, and 1 with no value). Over amorphous materials of all sorts, they were 1% high and 2% for 50 bond lengths, and 1% high and 13% for 53 coordination numbers. No formation energy or thermal conductivity was compared.", "properties": {"density": {"bar": "met", "least_change_taken_as_resolved": "12%"}, "Young's modulus": {"bar": "missed, with an error in a change of 21% (23% among films), against a bar of 11% and 64% for predicting no change", "least_change_taken_as_resolved": "26%"}, "refractive index": {"bar": "missed, with an error in a change of 4.1% among films, against a bar of 3.5% and 19% for predicting no change", "least_change_taken_as_resolved": "7%"}, "dielectric constant κ": {"bar": "missed, with an error in a change of 37% (45% among films), against a bar of 15% and 90% for predicting no change", "least_change_taken_as_resolved": "57%"}, "Tauc gap": {"bar": "missed, with an error in a change of 23%, against a bar of 9% and 39% for predicting no change", "least_change_taken_as_resolved": "26%"}, "mean bond length": {"bar": "missed, with an error in a change of 2.7% among films, against a bar of 2% and 22% for predicting no change", "least_change_taken_as_resolved": "4%"}, "mean coordination number": {"bar": "missed, with an error in a change of 13% (15% among films), against a bar of 10% and 69% for predicting no change", "least_change_taken_as_resolved": "17%"}}}, "atoms_in_the_cell": {"Al": 16, "Hf": 7, "O": 62, "Si": 12}, "density_g_per_cm3": 4.127, "youngs_modulus_gpa": 99.367, "mean_coordination": 4.6, "mean_bond_length_angstrom": 1.828, "formation_energy_ev_per_atom": -3.186, "static_dielectric_constant": 7.342, "refractive_index": 1.678, "tauc_gap_ev": 6.295, "bulk_modulus_gpa": 68.607, "shear_modulus_gpa": 39.475, "electronic_dielectric_constant": 2.768, "hse06_gap_between_levels_at_gamma_ev": 5.849, "failures": [], "structure_from_the_learned_potential": {"cubic_cell_side_angstrom": 10.685, "positions_angstrom": {"Al": [[6.605, 6.762, 7.579], [3.108, 6.798, 3.561], [4.205, 4.706, 2.017], [10.207, 3.228, 7.538], [4.13, 6.238, 9.689], [7.481, 4.055, 5.577], [7.734, 2.12, 9.431], [1.937, 0.65, 10.088], [5.942, 9.932, 8.932], [8.049, 10.418, 10.623], [6.281, 3.058, 3.07], [0.929, 1.245, 2.296], [6.327, 6.311, 2.762], [2.91, 9.528, 1.919], [4.571, 5.384, 6.65], [1.613, 6.395, 1.302]], "Hf": [[10.054, 2.847, 0.274], [2.075, 8.357, 9.549], [8.812, 7.435, 4.296], [9.506, 7.808, 9.504], [6.65, 5.07, 10.653], [1.489, 7.728, 6.439], [2.304, 3.861, 8.976]], "O": [[2.289, 6.457, 10.296], [4.698, 5.885, 3.338], [0.915, 9.599, 6.13], [8.419, 5.616, 5.471], [2.589, 5.345, 2.291], [6.619, 7.506, 4.093], [2.88, 8.083, 7.806], [2.285, 7.834, 2.214], [8.4, 6.841, 7.825], [8.561, 1.433, 0.173], [0.201, 8.29, 0.366], [6.046, 3.06, 4.934], [7.755, 0.436, 6.631], [10.67, 5.835, 1.568], [2.269, 6.569, 5.11], [8.852, 9.673, 1.325], [4.374, 10.472, 8.471], [10.414, 1.147, 6.83], [4.503, 4.947, 0.209], [8.659, 4.236, 0.904], [3.954, 8.27, 4.24], [3.017, 0.54, 2.422], [10.146, 4.954, 7.475], [8.37, 8.845, 5.599], [2.487, 0.852, 6.874], [8.206, 6.205, 2.666], [8.918, 9.562, 9.324], [6.062, 7.032, 1.169], [6.701, 8.83, 7.733], [0.87, 4.001, 10.225], [5.857, 9.598, 5.475], [1.144, 10.457, 8.738], [6.234, 4.549, 2.032], [8.124, 3.546, 3.867], [8.708, 2.887, 6.409], [5.937, 6.3, 9.144], [4.637, 9.199, 1.793], [1.272, 3.188, 7.574], [3.916, 1.625, 4.703], [10.269, 7.073, 5.824], [3.827, 4.138, 5.732], [10.062, 8.156, 3.029], [4.412, 2.955, 2.59], [0.966, 1.539, 0.51], [4.269, 7.982, 10.14], [6.936, 0.629, 9.193], [5.226, 7.1, 6.327], [6.365, 4.99, 6.789], [9.975, 2.144, 2.314], [6.448, 9.33, 10.544], [0.718, 10.183, 2.257], [0.443, 7.62, 8.383], [3.037, 1.872, 9.249], [1.773, 2.46, 3.246], [7.217, 1.67, 2.574], [3.627, 5.306, 8.205], [6.755, 3.513, 9.59], [9.38, 2.717, 8.986], [8.471, 6.49, 0.043], [2.529, 9.894, 0.161], [4.753, 2.112, 7.148], [9.121, 1.103, 4.453]], "Si": [[3.723, 1.107, 7.886], [8.628, 2.103, 3.239], [8.974, 1.293, 6.029], [3.275, 1.9, 3.244], [7.21, 9.617, 6.359], [5.345, 8.396, 0.651], [9.118, 5.735, 1.377], [4.581, 2.742, 5.644], [1.053, 0.146, 7.127], [10.291, 9.119, 1.743], [9.37, 6.078, 6.733], [5.327, 8.138, 4.979]]}}, "structure_relaxed_by_dft": {"cubic_cell_side_angstrom": 10.66, "positions_angstrom": {"Al": [[6.559, 6.233, 7.487], [3.1, 6.731, 3.585], [4.161, 4.661, 2.02], [10.183, 3.34, 7.524], [4.081, 6.226, 9.65], [7.638, 3.981, 5.478], [7.699, 2.137, 9.39], [2.011, 0.659, 10.073], [5.913, 9.914, 8.934], [7.999, 10.422, 10.605], [6.288, 3.011, 3.033], [0.987, 1.253, 2.276], [6.292, 6.289, 2.757], [2.831, 9.495, 1.974], [3.764, 5.712, 6.422], [1.576, 6.381, 1.34]], "Hf": [[10.031, 2.862, 0.265], [2.056, 8.367, 9.545], [8.749, 7.492, 4.234], [9.408, 7.792, 9.385], [6.594, 5.027, 10.651], [1.43, 7.762, 6.469], [2.303, 3.854, 9.056]], "O": [[2.254, 6.491, 10.328], [4.667, 5.856, 3.33], [1.096, 9.623, 6.059], [8.476, 5.634, 5.275], [2.543, 5.321, 2.354], [6.572, 7.487, 4.082], [2.878, 7.984, 7.784], [2.221, 7.792, 2.323], [8.313, 6.837, 7.701], [8.597, 1.441, 0.122], [0.169, 8.278, 0.311], [6.112, 3.075, 4.871], [7.734, 0.526, 6.549], [10.612, 5.831, 1.593], [2.465, 6.376, 5.362], [8.822, 9.71, 1.342], [4.325, 10.436, 8.491], [10.424, 1.023, 6.834], [4.389, 4.904, 0.204], [8.612, 4.235, 0.887], [3.881, 8.174, 4.365], [3.004, 0.527, 2.497], [10.202, 5.057, 7.364], [8.337, 8.907, 5.539], [2.541, 0.958, 6.872], [8.14, 6.239, 2.606], [8.901, 9.569, 9.324], [5.997, 6.983, 1.151], [6.708, 8.948, 7.732], [0.827, 4.093, 10.238], [5.804, 9.544, 5.478], [1.244, 10.426, 8.71], [6.189, 4.52, 2.028], [8.186, 3.488, 3.774], [8.913, 2.874, 6.27], [5.86, 6.165, 9.094], [4.554, 9.1, 1.849], [1.254, 3.172, 7.657], [3.988, 1.663, 4.755], [10.243, 7.151, 5.751], [3.901, 4.14, 5.778], [10.055, 8.144, 2.979], [4.397, 2.924, 2.588], [1.041, 1.593, 0.49], [4.251, 7.966, 10.098], [6.894, 0.641, 9.231], [5.239, 6.877, 6.298], [6.821, 4.651, 6.875], [9.996, 2.104, 2.259], [6.4, 9.324, 10.571], [0.758, 10.153, 2.196], [0.424, 7.69, 8.308], [3.098, 1.895, 9.264], [1.778, 2.448, 3.314], [7.221, 1.607, 2.532], [3.416, 5.363, 8.17], [6.62, 3.424, 9.682], [9.298, 2.845, 8.941], [8.436, 6.484, 10.655], [2.531, 9.862, 0.2], [4.871, 2.099, 7.169], [9.176, 1.031, 4.388]], "Si": [[3.786, 1.146, 7.892], [8.652, 2.026, 3.182], [9.053, 1.255, 5.972], [3.289, 1.891, 3.323], [7.178, 9.654, 6.356], [5.293, 8.374, 0.668], [9.069, 5.742, 1.346], [4.704, 2.786, 5.687], [1.149, 0.179, 7.105], [10.262, 9.112, 1.691], [9.32, 6.106, 6.611], [5.31, 8.065, 5.031]]}}, "run_times": ["melt and quench on the learned potential PET-MAD-S 1.6 (with VASP's single points, to correct its pressure), 6 runs (97 to 102 atoms): 6,058 to 8,103 s each on 4 vCPUs (AMD EPYC).", "r²SCAN+rVV10 relaxation in VASP, 6 runs (97 to 102 atoms): 313 to 1,205 s each on 16 vCPUs (AMD EPYC).", "r²SCAN response to a field in VASP, 4 runs (97 to 102 atoms): 813 to 1,339 s each on 16 vCPUs (AMD EPYC, Intel Xeon).", "r²SCAN+rVV10 force constants in VASP, 4 runs (97 to 102 atoms): 435 to 781 s each on 16 vCPUs (AMD EPYC, Intel Xeon).", "r²SCAN+rVV10 elastic constants in VASP, 6 runs (97 to 102 atoms): 674 to 1,127 s each on 16 vCPUs (AMD EPYC, Intel Xeon).", "HSE06 levels in VASP, 4 runs (97 to 102 atoms): 98 to 212 s each on 16 vCPUs (AMD EPYC, Intel Xeon).", "r²SCAN optical spectrum in VASP, 4 runs (97 to 102 atoms): 315 to 768 s each on 16 vCPUs (AMD EPYC, Intel Xeon)."]}